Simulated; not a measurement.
{"formula": "Y4BiPTe2", "space_group": "P2/m", "property": "relaxed structure and formation energy", "method": {"name": "r²SCAN+rVV10", "program": "dft"}, "notes": ["A learned potential took the relaxation's first steps, and DFT finished it. No distortion of lower symmetry was looked for, except any that an order of spins or orbitals brings, so the crystal may be unstable against one.", "The values with spin–orbit coupling rest on a further run, with no atom moved. All the others leave it out.", "The hull is built from a list of measured and predicted phases of these elements, in the same method. Most of those were relaxed by a learned potential and then loosely by DFT, which in a few left the potential's cell as it was.", "In our tests the cohesive energies of 22 transition metals missed by 0.4 eV per atom on average, and a compound carries its elements' errors in proportion.", "Without spin–orbit coupling, which lowers free atoms of Tl, Pb, Bi and Po, the cohesive energy is too high.", "The states at the Fermi level are averaged over about 0.1 eV.", "A label such as Y1 counts that element's sites, in the structure's order.", "Our list of phases has no other structure of this formula, so none was compared."], "values": {"formation_energy_eV_per_atom": -1.564, "energy_above_hull_meV_per_atom": 42, "cohesive_energy_eV_per_atom": 5.12, "band_gap_eV": 0.0, "states_at_fermi_level_per_eV_per_atom": 0.41, "unenhanced_sommerfeld_coefficient_mJ_per_K2_per_mol_of_atoms": 0.97, "density_g_per_cm3": 6.31, "volume_Å3_per_atom": 27.97, "magnetic_order": "none", "formation_energy_with_spin_orbit_eV_per_atom": -1.555, "band_gap_with_spin_orbit_eV": 0.0, "states_at_fermi_level_with_spin_orbit_per_eV_per_atom": 0.41, "dimensions_of_bonding": 3, "is_polar": false, "nearest_neighbours_Å": {"Y–P": 2.82, "Y–Bi": 3.03, "Y–Te": 3.05}, "neighbours": {"Y1": "2 P at 2.85 Å, 1 Bi at 3.04 Å and 3 Te (1 at 3.06 and 2 at 3.23 Å)", "Y2": "1 P at 2.82 Å, 2 Bi at 3.03 Å and 3 Te (2 at 3.05 and 1 at 3.25 Å) [YPTe₃, with angles of 86, 88, 94 and 179°]", "Bi": "6 Y (4 at 3.03 and 2 at 3.04 Å) [octahedron, angles 82 to 98°]", "P": "6 Y (2 at 2.82 and 4 at 2.85 Å)", "Te1": "6 Y (4 at 3.23 and 2 at 3.25 Å)", "Te2": "6 Y (4 at 3.05 and 2 at 3.06 Å)"}, "shortest_distances_of_other_pairs_Å": {"Y–Y": 3.8}, "lowest_mixture_of_other_formulas": [{"formula": "Y2PTe", "space_group": "P6_3/mmc", "share_of_atoms": 0.417, "formation_energy_eV_per_atom": -1.838, "structure_is_by_analogy": true}, {"formula": "Y4Bi3Te", "space_group": "I4/mmm", "share_of_atoms": 0.333, "formation_energy_eV_per_atom": -1.272, "structure_is_from": "Alexandria"}, {"formula": "Y6PTe5", "space_group": "C2/m", "share_of_atoms": 0.25, "formation_energy_eV_per_atom": -1.667, "structure_is_by_analogy": true}], "energy_above_that_mixture_meV_per_atom": 42}, "structure": {"cell": {"a": 7.464, "b": 4.253, "c": 7.456, "beta": 109}, "sites": [["Y", "2m", 0.2188, 0, 0.7201], ["Y", "2n", 0.2303, 0.5, 0.2662], ["Bi", "1a", 0, 0, 0], ["P", "1f", 0, 0.5, 0.5], ["Te", "1e", 0.5, 0.5, 0], ["Te", "1g", 0.5, 0, 0.5]], "relaxed_in": "r²SCAN+rVV10", "before_relaxation": {"source": "a calculated one from the Alexandria database", "space_group": "P2/m", "cell": {"a": 7.507, "b": 4.269, "c": 7.523, "beta": 109.02}, "sites": [["Y", "2m", 0.2182, 0, 0.7186], ["Y", "2n", 0.2301, 0.5, 0.2688], ["Bi", "1a", 0, 0, 0], ["P", "1f", 0, 0.5, 0.5], ["Te", "1e", 0.5, 0.5, 0], ["Te", "1g", 0.5, 0, 0.5]]}}, "notes_on_the_results": {"notes": ["Through its 2 P and 3 Te, Y1 shares edges with 8 Y, and corners with 9 Y (Y–P/Te–Y 90 to 180°). Through its 1 P and 3 Te, Y2 shares edges with 5 Y, and corners with 10 Y (Y–P/Te–Y 88 to 180°). That count leaves out Bi.", "The formation energy is relative to hcp Y (ferromagnetic in r²SCAN+rVV10, unlike the real metal; the moments lower that metal by about 40 meV per Y atom), rhombohedral Bi, black P (measured enthalpies usually start from red P or else from white P, which lies higher) and trigonal Te.", "No lower state came from starting with parallel spins."], "on_the_method": {"known_error": "On compounds with a large volume per atom in our tests, it missed measured formation enthalpies by 0.06 eV per atom and volumes by 1.7% on average. Its competing phases and elements may have used any of our builds. Put on one zero, their energies agreed within 0.13 meV per atom in nine of ten, but about one magnetic run in fifty ended in another state."}}, "run_times": {"relaxation_and_ground_state": ["The learned potential PET-MAD, first guess at the structure, which DFT may not use (8 atoms): 7 s on 4 vCPUs (AMD EPYC).", "r²SCAN+rVV10 single point, 2 runs (8 atoms): 13 s (48 k-points, spin-polarised) and 13 s (128 k-points, light settings) on 4 vCPUs (AMD EPYC).", "r²SCAN+rVV10 single point, 3 runs (8 atoms): from 7 s (128 k-points, spin-polarised, light settings) to 12 s (384 k-points) on 16 vCPUs (AMD EPYC), summing to 26 s.", "r²SCAN+rVV10 relaxation (8 atoms, 168 k-points, 5 steps): 10 s on 16 vCPUs (AMD EPYC).", "r²SCAN+rVV10 single point with band energies (8 atoms, 224 k-points, bands at 311 k-points): 16 s on 16 vCPUs (AMD EPYC).", "r²SCAN+rVV10 single point with density of states (8 atoms, 80 k-points, 640-point k-mesh for the density of states): 10 s on 16 vCPUs (AMD EPYC).", "r²SCAN+rVV10+SOC single point with density of states (8 atoms, 80 k-points, 640-point k-mesh for the density of states): 24 s on 16 vCPUs (AMD EPYC).", "Together these used 25 vCPU-minutes."]}}